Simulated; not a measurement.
{"formula": "Ru2RhPt", "space_group": "P4mm", "property": "electric field gradients and quadrupole couplings", "method": {"name": "r²SCAN", "program": "dft", "known_error": "These runs use's own PAW data, which differ from the ground state's."}, "notes": ["The gradients are for atoms at rest. Vzz is the tensor's principal value of largest size. A coupling is the size of eQVzz/h, for the isotope's tabulated quadrupole moment Q (Stone, IAEA, INDC(NDS)-0833, 2021). A site's number counts its element's sites in the structure's order.", "Spin–orbit coupling is left out, which can move the gradients at and beside Pt. In our tests it moved some heavy elements' by next to nothing, and Bi's in Bi₂Se₃ by over half.", "We haven't compared a gradient at Pt with measurement, so the known error doesn't cover it."], "caution": "Some of these results are doubtful; see the notes after them.", "structure": {"cell": {"a": 2.696, "c": 7.702}, "sites": [["Ru", "1a", 0, 0, 0], ["Ru", "1b", 0.5, 0.5, 0.235], ["Rh", "1a", 0, 0, 0.479], ["Pt", "1b", 0.5, 0.5, 0.7422]], "relaxed_in": "r²SCAN", "starting_structure": "a calculated one from the Alexandria database"}, "values": {"sites": {"Ru1": {"Vzz_1e21_V_per_m2": -0.68, "asymmetry": 0.0, "isotope": "101Ru", "quadrupole_coupling_size_MHz": 7.52, "highest_NQR_line_MHz": 2.25}, "Ru2": {"Vzz_1e21_V_per_m2": -0.82, "asymmetry": 0.0, "isotope": "101Ru", "quadrupole_coupling_size_MHz": 9.12, "highest_NQR_line_MHz": 2.74}, "Rh": {"Vzz_1e21_V_per_m2": 0.69, "asymmetry": 0.0}, "Pt": {"Vzz_1e21_V_per_m2": 4.71, "asymmetry": 0.0, "Vzz_axis": "along c"}}}, "ground_state": {"method": "r²SCAN", "program": "dft", "energy_above_hull_meV_per_atom": 26, "magnetic_order": "none"}, "notes_on_the_results": {"notes": ["By Löwdin's projections in the DFT code, Pt's d orbitals hold 8.87 electrons, and dxy + dx²−y² − (dxz + dyz)/2 − dz² is −0.01, with z along the axis of Vzz. These counts move charge from anions to cations, so they compare only between sites with like neighbours, and to about 0.03 electron. A positive imbalance makes Vzz more positive, but uneven p orbitals, which aren't counted, often outweigh it.", "The gradient at Pt is what is left of large parts that cancel.", "At Ru1, Ru2 and Rh, a coarser mesh of k-points may change the gradient by up to a quarter, or by 0.04 × 10²¹ V/m² where it is small."]}, "run_times": {"this_property": ["r²SCAN single point with electric field gradients (4 atoms, 17,640 k-points): 2.2 min on 4 vCPUs (Intel Xeon).", "r²SCAN single point with electric field gradients on a coarser k-mesh as a check (4 atoms, 6,776 k-points): 85 s on 4 vCPUs (Intel Xeon).", "r²SCAN single point (4 atoms, 3,888 k-points): 32 s on 4 vCPUs (AMD EPYC).", "Together these used 17 vCPU-minutes."]}}